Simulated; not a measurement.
{"formula": "YCoPdSi2", "space_group": "I-4m2", "property": "band gap", "method": {"name": "HSE06, without phonons or spin–orbit coupling", "program": "dft", "known_error": "In our tests HSE06 closed several narrow gaps, of up to 0.3 eV, and an optical one of 0.75 eV. A zero can also be false where the real crystal has a lower symmetry."}, "notes": ["The remaining notes are on the crystal's structure and ground state.", "r²SCAN puts the magnetic metals Cr, Fe and Co too low in energy beside many of their compounds, so one that has been made can seem unstable, most of all where that element is among its competing phases.", "r²SCAN can give a metal moments that are too large, or that the real one lacks, and can choose the wrong order."], "values": {"band_gap_eV": 0.0}, "structure": {"cell": {"a": 4.032, "c": 9.833}, "sites": [["Y", "2a", 0, 0, 0], ["Co", "2c", 0, 0.5, 0.25], ["Pd", "2d", 0, 0.5, 0.75], ["Si", "4e", 0, 0, 0.3779]], "relaxed_in": "r²SCAN", "starting_structure": "a calculated one from the Open Quantum Materials Database"}, "ground_state": {"method": "r²SCAN", "program": "dft", "energy_above_hull_meV_per_atom": 25, "band_gap_eV": 0.0, "magnetic_order": "antiferromagnetic"}, "run_times": {"this_property": ["HSE06 single point with band energies (10 atoms, 90 k-points, bands at 11 k-points, spin-polarised): 56 s on 16 vCPUs (AMD EPYC).", "HSE06 single point (10 atoms, 90 k-points, spin-polarised): 39 s on 16 vCPUs (AMD EPYC).", "Together these used 25 vCPU-minutes."]}}